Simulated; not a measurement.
{"formula": "MgMnB2O5", "space_group": "P-1", "property": "lattice thermal conductivity", "of": {"temperature_K": 300}, "method": {"name": "the phonons' Boltzmann equation with three-phonon, four-phonon and isotope scattering but none by spins, and wave-like tunnelling between branches, on forces from r²SCAN+U", "program": "The DFT code, phono3py 4.13 and FourPhonon 1.3, with our own scripts for the force constants", "known_error": "In our test of r²SCAN near 300 K on 44 crystals that are bonded in three dimensions, it lay typically 13% above single crystals' measured values and 50% above polycrystals', and one in ten was off by a factor of 2. None of those was a metal or a magnet, or held hydrogen."}, "notes": ["The crystal is taken as perfectly ordered, and any mixing of its elements on one kind of site, as in a solid solution, would usually lower the conductivity, and greatly if their masses differ widely.", "The conductivity is a mean over directions, for the perfect lattice as it is at 0 K, whether or not that survives to this temperature.", "The force constants were fitted to the forces in 70 randomly displaced supercells, with Born charges found by perturbation theory with PBEsol+U, on the crystal as relaxed in that, with a U of 3.9 eV on Mn.", "The forces are those of the antiferromagnetic state that was calculated, at 0 K. Heat that the spins carry is left out, and so is their scattering of phonons. That scattering would lower the lattice's part, above all where the spins are disordered. In our test at 300 K, MnF₂, MnO and MnTe, and NiO and Fe₂O₃ with a U, came out at 0.7 to 1.4 times their measured conductivities, but Cr₂O₃ at 3.4 times.", "The strongest bonds set the cubic forces' share, which says little of a loosely held atom.", "The carriers' medians are weighted by the heat that each mode carries, and that of the free path needn't be the product of the other two. These medians follow whichever modes still carry the heat, so more scattering can raise them.", "Branches are counted from the lowest at each wavevector.", "The phonons' mesh has 385 wavevectors, and a listed mode's share of the heat is that of all its equivalent wavevectors together. The modes nearest Γ also stand for the longer waves that the mesh misses, so their shares, and those of the lowest frequencies, depend on the mesh.", "Tunnelling between branches is in the conductivity, and is left out of the shares of the heat and of the medians.", "An element's sites are numbered in the order in which the structure lists them.", "The heat capacity and the diffusivity too are the vibrations' alone.", "Wavevectors q are in the reciprocal axes of the conventional cell.", "The remaining notes are on the crystal's structure and ground state.", "In our tests on oxides of divalent Mn or Ni, the gap in r²SCAN with a U was mostly too narrow, by up to 1.8 eV.", "r²SCAN+U can choose the wrong magnetic order, or give one to a crystal that really has none."], "structure": {"cell": {"a": 3.18, "b": 6.181, "c": 9.411, "alpha": 104.24, "beta": 89.98, "gamma": 92.13}, "sites": [["Mg", "2i", 0.2316, 0.3699, 0.0987], ["Mn", "2i", 0.2527, 0.7826, 0.6375], ["B", "2i", 0.3168, 0.3196, 0.6536], ["B", "2i", 0.3256, 0.8793, 0.165], ["O", "2i", 0.2117, 0.0905, 0.174], ["O", "2i", 0.2432, 0.2822, 0.5085], ["O", "2i", 0.2644, 0.52, 0.7512], ["O", "2i", 0.2645, 0.6953, 0.0519], ["O", "2i", 0.4681, 0.1407, 0.7044]], "relaxed_in": "r²SCAN+U (U = 1.7 eV on Mn)", "starting_structure": "a calculated one from the Materials Project"}, "values": {"conductivity_W_per_m_K": 5.3, "conductivity_by_axis_W_per_m_K": {"a": 6.2, "b": 5.0, "c": 4.5}, "principal_conductivities_W_per_m_K": [4.2, 5.1, 6.5], "isotopically_pure_conductivity_W_per_m_K": 5.3, "conductivity_in_100_nm_grains_W_per_m_K": 3.9, "conductivity_by_axis_within_one_100_nm_grain_W_per_m_K": {"a": 4.9, "b": 3.8, "c": 3.1}, "frequency_below_which_heat_is_carried_in_100_nm_grains_cm-1": {"50%": 96, "90%": 277}, "percent_of_heat_by_the_lowest_three_branches_in_100_nm_grains": 61, "lattice_thermal_diffusivity_mm2_per_s": 2.0, "isochoric_heat_capacity_MJ_per_m3_K": 2.61, "heat_carriers": {"median_free_path_nm": 27, "median_speed_km_per_s": 3.6, "median_lifetime_ps": 5.5, "percent_of_heat_capacity_that_carries_half_the_heat": 0.79}, "frequency_below_which_heat_is_carried_cm-1": {"50%": 78, "90%": 229}, "percent_of_heat_by_frequency_cm-1": {"0 to 50": 22, "50 to 100": 41, "100 to 150": 18, "150 to 200": 6, "200 to 250": 4, "250 to 300": 3, "300 to 350": 2, "over 350": 4}, "percent_of_heat_by_branch": {"1": 25, "2": 28, "3": 18, "4": 3, "5": 4, "6": 4, "7 to 54": 19}, "modes_that_carry_the_most_heat": [{"branch": 3, "at": "q = (0, 0, 1/5)", "equivalent_wavevectors": 2, "frequency_cm-1": 64, "speed_km_per_s": 8.4, "lifetime_ps": 16, "percent_of_heat": 4.4}, {"branch": 3, "at": "q = (1/11, 0, 0)", "equivalent_wavevectors": 2, "frequency_cm-1": 64, "speed_km_per_s": 6.4, "lifetime_ps": 12, "percent_of_heat": 2.9}, {"branch": 2, "at": "q = (1/11, 0, −1/5)", "equivalent_wavevectors": 2, "frequency_cm-1": 48, "speed_km_per_s": 4.3, "lifetime_ps": 32, "percent_of_heat": 2.6}, {"branch": 2, "at": "q = (0, 1/7, 0)", "equivalent_wavevectors": 2, "frequency_cm-1": 39, "speed_km_per_s": 5.1, "lifetime_ps": 22, "percent_of_heat": 2.4}, {"branch": 2, "at": "q = (0, 0, 1/5)", "equivalent_wavevectors": 2, "frequency_cm-1": 33, "speed_km_per_s": 4.7, "lifetime_ps": 28, "percent_of_heat": 2.4}, {"branch": 1, "at": "q = (0, 1/7, 0)", "equivalent_wavevectors": 2, "frequency_cm-1": 24, "speed_km_per_s": 3.2, "lifetime_ps": 53, "percent_of_heat": 2.4}, {"branch": 2, "at": "q = (1/11, 0, 1/5)", "equivalent_wavevectors": 2, "frequency_cm-1": 53, "speed_km_per_s": 4.3, "lifetime_ps": 26, "percent_of_heat": 2.1}, {"branch": 2, "at": "q = (1/11, 0, 0)", "equivalent_wavevectors": 2, "frequency_cm-1": 37, "speed_km_per_s": 4.6, "lifetime_ps": 16, "percent_of_heat": 1.9}], "heat_capacity_weighted_anharmonic_linewidth_percent_of_frequency": 2.1, "cubic_forces_at_classical_thermal_displacements_percent_of_harmonic": 13, "four_phonon_percent_of_heat_carrying_phonons_scattering": 10, "tunnelling_percent_of_conductivity": 9}, "ground_state": {"method": "r²SCAN+U", "program": "dft", "energy_above_hull_meV_per_atom": 0, "magnetic_order": "antiferromagnetic"}, "notes_on_the_results": {"notes": ["The direction of the lowest principal value lies 33° from c.", "The conductivity would be 12% higher without four-phonon scattering, and 1% lower in the relaxation-time approximation.", "Our own correction for the longest sound waves, which phono3py's mesh samples poorly, gives 15% of the conductivity.", "The grains' walls are taken to scatter every phonon. The conductivity in grains includes 0.46 W/(m K) of tunnelling, which was calculated again with the walls' scattering added to the modes' widths. The values by axis within one grain include tunnelling.", "Tunnelling isn't calculated again for the mean values without four-phonon scattering and with one isotope of each element, but is held at 0.45 W/(m K).", "By the fitted force constants, the lowest optical mode at Γ is 94 cm⁻¹, moving the atoms mostly along a, with 45% of its kinetic energy on O (21% on O2), 41% on Mn and 11% on Mg; and the lowest mode of the waves that double the cell, at q = (0, 0, 1/2), is 52 cm⁻¹, with 49% of its kinetic energy on O (14% on O1 and 14% on O4), 20% on Mg, 20% on Mn and 11% on B. A mode can be low because its atoms are heavy, so these shares needn't show which atom is held most loosely.", "A separate calculation of its harmonic spectrum, by frozen waves, found no imaginary mode at its own wavevectors."]}, "run_times": {"this_property": ["Drawing of randomly displaced supercells: 5 s on 4 vCPUs (AMD EPYC).", "r²SCAN+U single point, 74 runs (spin-polarised): from 15 s (108 atoms, 4 k-points) to 79 s (180 atoms, 6 k-points) on 16 vCPUs, summing to 46 min.", "PBEsol+U single point, 2 runs (36 atoms, spin-polarised): 6 s (32 k-points) and 28 s (120 k-points) on 16 vCPUs (AMD EPYC).", "PBEsol+U relaxation (36 atoms, 32 k-points, spin-polarised, 5 steps): 19 s on 16 vCPUs (AMD EPYC).", "PBEsol+U single point with band energies, 2 runs (36 atoms, 120 k-points, spin-polarised): 24 s (bands at 14 k-points) and 54 s (bands at 116 k-points) on 16 vCPUs (AMD EPYC).", "PBEsol+U DFPT permittivity and Born charges with their ground state (36 atoms, 32 k-points, further k-points of its own for the field's response, spin-polarised): 86 s on 16 vCPUs (AMD EPYC).", "phono3py and FourPhonon, phonon Boltzmann transport with three-phonon scattering and randomly sampled four-phonon processes, after a fit of force constants to given forces (18 atoms, 385 three-phonon q-points): 18 min on 16 vCPUs (AMD EPYC).", "Together these used 18 vCPU-hours."]}}